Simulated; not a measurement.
{"material": "amorphous SiO₂/largely crystalline HfO₂ with an oxide layer of 75% Cs and 25% Mg", "family": "dipole layers between amorphous silica and largely crystalline hafnia", "design": {"dopant": "Cs", "codopant": "Mg", "share": 25}, "added_cations_1e14_per_cm2": {"Cs": 5.44, "Mg": 1.81}, "method": "Learned potentials made this structure. NEP89 quenched the two films, and PET-MAD relaxed them, and then, with every mass set to 25 u, melted the middle of the stack at 5000 K, held it at 3200 K for 4.5 ps, cooled it to 1400 K in 9 ps and then to 100 K, and relaxed it. r²SCAN at 500 eV (PAW, Γ point, dipole correction) then relaxed it for up to 12 steps, towards 0.12 eV/Å. Atoms tagged 0 stayed where the potentials put them, and those tagged 2 moved as one body. The undoped stacks' and crystalline oxides' values were calculated beforehand in the DFT code, with the same PAW files. A threshold shift is the vacuum step of a blank, which is the same stack with a layer of HfO₂, less this stack's.", "check_against_measurements": "This method missed its check: for six elements, differences between mean shifts were 0.32 V off, where 0.25 was allowed and predicting no change gives 0.44. That supports a large change's direction, and not its size. The other quantities are unchecked. No measured shift was compared for Cs.", "limits": "There is no silicon channel, gate metal or fixed charge, and the layer was put at the interface by hand. The potentials have no explicit long-range electrostatics. PET-MAD's energies favour large dipoles more than r²SCAN's do, so it probably exaggerates differences between layers. The slab's free faces can set its gap. The melt's height is fixed by an assumed volume for each oxide, which the added thickness mostly repeats.", "note": "This is one small glass. Its step scatters from glass to glass by 0.6 to 1.2 V, depending on the layer, so only the mean of many is a prediction. A state's shares are as the DFT code divides it among the atoms, and another division would give other shares.", "zero_of_the_shifts": "The blank only adds HfO₂ to HfO₂, which should shift nothing, yet its vacuum step lies 0.26 ± 0.05 V from that of the stack with no layer, for an unknown cause. So the zero of these shifts is unsure by about that much, and those from the blank were mostly more negative than the measured ones.", "threshold_shift_of_all_cells_V": {"mean": -1.752, "standard_error": 0.116, "cells": 122, "mean_from_the_stack_with_no_layer": -1.481}, "r2SCAN": {"vacuum_step_hafnia_less_silica_eV": -0.09, "slab_gap_eV": 3.794, "highest_filled_state_shares": {"O": 0.94, "Si": 0.0, "Hf": 0.05, "Mg": 0.0, "Cs": 0.0}, "lowest_empty_state_shares": {"O": 0.6, "Si": 0.37, "Hf": 0.0, "Mg": 0.0, "Cs": 0.02}, "threshold_shift_V": -0.876, "largest_force_left_eV_per_angstrom": 0.281, "dopants": {"Cs": {"effective_coordination_number": 6.12, "oxygen_bond_angstrom": 3.105, "share_of_its_oxygens_on_Si": 0.69, "share_of_its_oxygens_on_Hf": 0.42}, "Mg": {"effective_coordination_number": 4.12, "oxygen_bond_angstrom": 2.075, "share_of_its_oxygens_on_Si": 0.44, "share_of_its_oxygens_on_Hf": 0.56}}, "Si_O_Si_bridges": 43, "oxygens_on_one_Si": 10, "O_O_bonds": 0}, "HSE06_on_that_structure": {"vacuum_step_hafnia_less_silica_eV": -0.148, "slab_gap_eV": 4.719}, "structure_from_the_learned_potentials": {"cell_angstrom": [10.5, 10.5, 30.0], "elements": "O Si Si Si O O O Si O O O O O O O Si O O Si Si O O Si O O Si O O Si O Si O Si O Si O O O Si O O O O O Si Si O O O Si O O O O Si O O Si O O O O O Si O Si O Si Si Si O O O O Hf O O O Hf Hf O Hf O Hf Hf O O Hf O O O O Hf O O O O Hf Hf O O O Hf O O Hf O O O O Hf O Hf Hf O O Hf Hf Hf O O O O O O O O O Hf O O Hf Hf Hf Hf O O O O Hf O O O O O Mg Cs Cs O O Mg Cs O Cs Cs O Cs", "tags": "0001010110010101001110110111000101111000000100001001010101111010110001011212121111122222121211121222222211212221121212112122121111212212112221111111111111111", "positions_angstrom": [[7.743, 0.365, 5.645], [9.655, 6.299, 8.264], [7.18, 1.645, 6.52], [10.021, 5.814, 11.241], [1.966, 5.513, 5.848], [2.886, 3.838, 9.866], [10.245, 7.582, 7.479], [2.482, 9.561, 10.434], [2.325, 0.669, 10.788], [6.762, 8.245, 5.451], [7.498, 1.3, 8.098], [10.222, 0.404, 10.953], [8.402, 5.485, 7.614], [6.415, 9.478, 12.329], [0.429, 5.288, 8.186], [0.767, 1.593, 17.146], [3.124, 0.401, 6.872], [3.268, 7.054, 7.61], [10.446, 9.58, 11.996], [1.699, 4.073, 10.935], [6.922, 7.443, 10.773], [9.973, 4.476, 5.894], [5.552, 6.606, 11.11], [4.877, 7.48, 12.36], [5.882, 6.712, 7.438], [1.523, 5.605, 13.494], [9.015, 8.731, 11.749], [7.404, 10.071, 10.131], [1.796, 0.036, 7.742], [5.55, 1.588, 6.321], [4.544, 6.226, 8.196], [1.256, 8.837, 11.242], [3.195, 3.532, 8.288], [9.42, 6.608, 9.849], [1.836, 4.325, 16.279], [1.364, 2.718, 16.165], [1.048, 4.929, 14.945], [1.057, 1.199, 8.636], [6.973, 10.341, 8.647], [4.412, 6.795, 5.312], [4.245, 4.676, 7.814], [9.366, 8.758, 5.46], [4.045, 2.17, 8.397], [5.535, 5.166, 11.757], [7.913, 9.271, 6.04], [8.308, 4.665, 6.216], [7.144, 5.593, 5.413], [2.264, 9.379, 8.787], [2.056, 4.259, 12.536], [2.872, 6.86, 6.032], [5.365, 10.351, 8.289], [4.676, 6.56, 9.746], [7.734, 9.245, 7.689], [4.004, 9.27, 10.894], [6.051, 6.814, 5.826], [0.721, 2.774, 10.81], [7.751, 3.126, 6.19], [7.492, 8.895, 11.256], [0.076, 9.945, 13.514], [4.138, 9.93, 13.535], [2.797, 6.468, 13.788], [1.903, 3.441, 7.276], [0.245, 6.326, 12.738], [0.908, 4.65, 6.753], [0.947, 5.404, 10.559], [4.776, 9.141, 12.361], [0.64, 10.018, 6.771], [0.274, 8.526, 6.28], [4.538, 0.976, 7.439], [0.906, 1.272, 10.267], [1.712, 7.989, 5.642], [8.968, 4.767, 11.731], [5.688, 5.208, 14.68], [2.116, 5.754, 22.867], [2.078, 3.938, 19.463], [10.089, 2.259, 22.66], [6.059, 9.154, 18.845], [2.116, 9.255, 22.87], [4.724, 2.171, 20.558], [6.98, 3.978, 19.055], [1.79, 0.307, 17.322], [1.723, 7.586, 19.189], [6.196, 6.918, 16.945], [3.582, 9.253, 24.267], [6.246, 0.51, 23.166], [7.362, 2.262, 22.868], [4.834, 5.76, 22.683], [6.246, 7.508, 23.166], [5.21, 5.072, 18.767], [4.877, 0.507, 24.64], [2.781, 5.986, 19.694], [7.692, 4.01, 24.684], [9.685, 9.345, 20.661], [5.99, 2.233, 19.096], [3.082, 2.199, 19.084], [7.359, 9.26, 22.871], [0.806, 3.793, 20.936], [3.582, 2.253, 24.268], [8.839, 2.259, 24.248], [10.131, 7.509, 24.615], [7.691, 0.511, 24.683], [10.087, 5.758, 22.66], [3.581, 5.754, 24.265], [4.834, 9.259, 22.684], [3.441, 4.464, 16.252], [2.123, 0.405, 19.452], [2.434, 7.503, 24.684], [8.446, 7.922, 20.315], [2.434, 4.004, 24.683], [4.877, 7.505, 24.641], [1.002, 0.504, 23.148], [8.674, 3.714, 20.222], [4.637, 5.597, 20.585], [1.002, 4.004, 23.146], [3.101, 8.974, 19.359], [2.434, 0.503, 24.688], [9.864, 2.216, 20.55], [8.839, 5.758, 24.248], [5.424, 5.1, 16.565], [7.825, 5.856, 19.11], [10.132, 4.005, 24.616], [1.203, 7.777, 17.241], [10.129, 0.508, 24.616], [4.877, 4.007, 24.642], [5.562, 7.434, 20.969], [4.835, 2.26, 22.685], [6.053, 0.483, 21.124], [6.891, 3.864, 17.046], [5.015, 9.383, 20.499], [9.963, 0.816, 16.578], [2.117, 2.252, 22.87], [7.316, 7.666, 18.414], [1.001, 7.505, 23.146], [8.838, 9.258, 24.248], [0.0, 9.329, 17.046], [7.361, 5.759, 22.869], [6.069, 4.104, 21.046], [8.81, 0.574, 20.269], [7.692, 7.508, 24.682], [6.246, 4.009, 23.166], [10.087, 9.258, 22.66], [3.55, 3.89, 20.88], [0.854, 0.565, 21.021], [0.382, 9.465, 19.001], [3.63, 0.431, 20.742], [8.823, 5.864, 20.828], [3.727, 8.519, 15.877], [9.827, 2.383, 13.669], [0.543, 2.115, 18.725], [0.711, 7.681, 20.912], [4.517, 5.782, 13.357], [4.189, 2.231, 13.477], [1.307, 4.762, 17.749], [8.174, 6.706, 14.301], [7.147, 3.617, 9.999], [8.72, 8.582, 17.267], [6.92, 0.776, 16.909]]}, "structure_after_r2SCAN": {"cell_angstrom": [10.5, 10.5, 30.0], "elements": "O Si Si Si O O O Si O O O O O O O Si O O Si Si O O Si O O Si O O Si O Si O Si O Si O O O Si O O O O O Si Si O O O Si O O O O Si O O Si O O O O O Si O Si O Si Si Si O O O O Hf O O O Hf Hf O Hf O Hf Hf O O Hf O O O O Hf O O O O Hf Hf O O O Hf O O Hf O O O O Hf O Hf Hf O O Hf Hf Hf O O O O O O O O O Hf O O Hf Hf Hf Hf O O O O Hf O O O O O Mg Cs Cs O O Mg Cs O Cs Cs O Cs", "tags": "0001010110010101001110110111000101111000000100001001010101111010110001011212121111122222121211121222222211212221121212112122121111212212112221111111111111111", "positions_angstrom": [[7.743, 0.365, 5.645], [9.655, 6.299, 8.264], [7.18, 1.645, 6.52], [9.789, 5.724, 11.156], [1.966, 5.513, 5.848], [2.798, 3.832, 9.84], [10.245, 7.582, 7.479], [2.432, 9.482, 10.442], [2.244, 0.576, 10.821], [6.762, 8.245, 5.451], [7.498, 1.3, 8.098], [10.126, 0.301, 10.793], [8.402, 5.485, 7.614], [6.298, 9.385, 12.371], [0.429, 5.288, 8.186], [-0.405, 1.221, 16.744], [3.124, 0.401, 6.872], [3.268, 7.054, 7.61], [10.368, 9.526, 11.889], [1.59, 4.006, 10.899], [6.838, 7.394, 10.82], [9.973, 4.476, 5.894], [5.476, 6.545, 11.126], [4.727, 7.322, 12.399], [5.882, 6.712, 7.438], [1.159, 5.531, 13.432], [8.912, 8.728, 11.757], [7.296, 10.041, 10.158], [1.796, 0.036, 7.742], [5.55, 1.588, 6.321], [4.544, 6.226, 8.196], [1.165, 8.743, 11.171], [3.195, 3.532, 8.288], [9.341, 6.646, 9.817], [0.832, 3.968, 16.03], [0.207, 2.42, 15.829], [0.374, 4.67, 14.607], [1.057, 1.199, 8.636], [6.973, 10.341, 8.647], [4.412, 6.795, 5.312], [4.245, 4.676, 7.814], [9.366, 8.758, 5.46], [4.045, 2.17, 8.397], [5.434, 5.08, 11.684], [7.913, 9.271, 6.04], [8.308, 4.665, 6.216], [7.144, 5.593, 5.413], [2.264, 9.379, 8.787], [2.028, 4.354, 12.442], [2.872, 6.86, 6.032], [5.365, 10.351, 8.289], [4.622, 6.578, 9.741], [7.734, 9.245, 7.689], [3.92, 9.184, 10.975], [6.051, 6.814, 5.826], [0.688, 2.657, 10.898], [7.751, 3.126, 6.19], [7.382, 8.851, 11.287], [0.077, 10.028, 13.355], [4.053, 9.714, 13.673], [2.409, 6.349, 13.916], [1.903, 3.441, 7.276], [-0.023, 6.305, 12.589], [0.908, 4.65, 6.753], [0.693, 5.224, 10.503], [4.675, 8.991, 12.452], [0.64, 10.018, 6.771], [0.274, 8.526, 6.28], [4.538, 0.976, 7.439], [0.854, 1.198, 10.253], [1.712, 7.989, 5.642], [8.704, 4.673, 11.57], [4.705, 4.251, 14.282], [0.885, 5.274, 22.421], [0.915, 3.505, 19.082], [8.858, 1.779, 22.214], [4.827, 8.574, 18.331], [0.886, 8.775, 22.424], [3.552, 1.706, 20.092], [5.888, 3.568, 18.69], [0.633, -0.053, 16.91], [0.508, 7.072, 18.687], [5.232, 6.412, 16.307], [2.352, 8.773, 23.821], [5.016, 0.03, 22.72], [6.131, 1.781, 22.422], [3.603, 5.279, 22.237], [5.016, 7.028, 22.72], [4.259, 4.837, 18.35], [3.646, 0.027, 24.194], [1.656, 5.562, 19.277], [6.462, 3.53, 24.238], [8.481, 8.892, 20.197], [4.794, 1.854, 18.62], [1.854, 1.74, 18.691], [6.128, 8.78, 22.425], [-0.377, 3.349, 20.515], [2.351, 1.773, 23.822], [7.608, 1.778, 23.802], [8.9, 7.029, 24.169], [6.46, 0.031, 24.237], [8.857, 5.278, 22.214], [2.35, 5.273, 23.819], [3.603, 8.779, 22.238], [2.421, 3.938, 16.171], [0.942, -0.086, 19.039], [1.203, 7.023, 24.238], [7.202, 7.53, 19.821], [1.204, 3.524, 24.237], [3.647, 7.025, 24.195], [-0.228, 0.024, 22.702], [7.509, 3.271, 19.888], [3.491, 5.174, 20.144], [-0.229, 3.523, 22.7], [1.884, 8.456, 18.953], [1.203, 0.023, 24.242], [8.677, 1.752, 20.124], [7.608, 5.277, 23.802], [4.429, 4.583, 16.133], [6.918, 5.399, 18.564], [8.902, 3.525, 24.17], [0.06, 7.386, 16.724], [8.899, 0.028, 24.17], [3.647, 3.527, 24.196], [4.415, 6.978, 20.57], [3.604, 1.78, 22.239], [4.866, -0.003, 20.647], [5.907, 3.413, 16.689], [3.846, 8.89, 20.027], [8.83, 0.45, 16.095], [0.886, 1.772, 22.424], [6.205, 7.17, 17.889], [-0.229, 7.024, 22.7], [7.607, 8.778, 23.802], [-1.125, 8.94, 16.603], [6.13, 5.279, 22.423], [4.88, 3.641, 20.605], [7.635, 0.125, 19.779], [6.461, 7.028, 24.236], [5.016, 3.529, 22.72], [8.856, 8.778, 22.214], [2.399, 3.451, 20.418], [-0.345, 0.092, 20.579], [-0.774, 8.999, 18.555], [2.465, -0.056, 20.272], [7.856, 5.484, 20.32], [2.804, 8.316, 15.792], [8.941, 1.986, 13.334], [-0.688, 1.729, 18.295], [-0.577, 7.118, 20.392], [3.937, 5.411, 13.039], [2.555, 1.536, 13.919], [0.141, 4.495, 17.396], [7.566, 5.654, 14.317], [6.749, 3.102, 10.377], [7.61, 8.153, 16.804], [5.778, 0.374, 16.351]]}, "run_times": ["melt and quench of 2 cells with the learned potential PET-MAD, 64 runs (157 atoms): 2,923 to 5,324 s each on 4 vCPUs (AMD EPYC, Intel Xeon).", "r²SCAN relaxation, 126 runs (157 atoms): 111 to 1,093 s each on 16 vCPUs (AMD EPYC, Intel Xeon).", "HSE06 single point, 4 runs (157 atoms): 379 to 848 s each on 16 vCPUs (AMD EPYC, Intel Xeon)."]}